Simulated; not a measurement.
{"material": "amorphous SiO₂/largely crystalline HfO₂ with an oxide layer of 75% Mo and 25% Ta", "family": "dipole layers between amorphous silica and largely crystalline hafnia", "design": {"dopant": "Ta", "codopant": "Mo", "share": 75}, "added_cations_1e14_per_cm2": {"Mo": 5.44, "Ta": 1.81}, "method": "Learned potentials made this structure. NEP89 quenched the two films, and PET-MAD relaxed them, and then, with every mass set to 25 u, melted the middle of the stack at 5000 K, held it at 3200 K for 4.5 ps, cooled it to 1400 K in 9 ps and then to 100 K, and relaxed it. r²SCAN at 500 eV (PAW, Γ point, dipole correction) then relaxed it for up to 12 steps, towards 0.12 eV/Å. Atoms tagged 0 stayed where the potentials put them, and those tagged 2 moved as one body. The undoped stacks' and crystalline oxides' values were calculated beforehand in the DFT code, with the same PAW files. A threshold shift is the vacuum step of a blank, which is the same stack with a layer of HfO₂, less this stack's.", "check_against_measurements": "This method missed its check: for six elements, differences between mean shifts were 0.32 V off, where 0.25 was allowed and predicting no change gives 0.44. That supports a large change's direction, and not its size. The other quantities are unchecked. No measured shift was compared for Mo.", "limits": "There is no silicon channel, gate metal or fixed charge, and the layer was put at the interface by hand. The potentials have no explicit long-range electrostatics. PET-MAD's energies favour large dipoles more than r²SCAN's do, so it probably exaggerates differences between layers. The slab's free faces can set its gap. The melt's height is fixed by an assumed volume for each oxide, which the added thickness mostly repeats.", "note": "This is one small glass. Its step scatters from glass to glass by 0.6 to 1.2 V, depending on the layer, so only the mean of many is a prediction. A state's shares are as the DFT code divides it among the atoms, and another division would give other shares.", "zero_of_the_shifts": "The blank only adds HfO₂ to HfO₂, which should shift nothing, yet its vacuum step lies 0.26 ± 0.05 V from that of the stack with no layer, for an unknown cause. So the zero of these shifts is unsure by about that much, and those from the blank were mostly more negative than the measured ones.", "threshold_shift_of_all_cells_V": {"mean": -0.42, "standard_error": 0.08, "cells": 127, "mean_from_the_stack_with_no_layer": -0.156}, "r2SCAN": {"vacuum_step_hafnia_less_silica_eV": -1.229, "slab_gap_eV": 2.613, "highest_filled_state_shares": {"O": 0.95, "Si": 0.0, "Hf": 0.04, "Mo": 0.0, "Ta": 0.0}, "lowest_empty_state_shares": {"O": 0.39, "Si": 0.01, "Hf": 0.01, "Mo": 0.59, "Ta": 0.0}, "threshold_shift_V": -0.271, "largest_force_left_eV_per_angstrom": 0.101, "dopants": {"Mo": {"effective_coordination_number": 3.84, "oxygen_bond_angstrom": 1.79, "share_of_its_oxygens_on_Si": 0.28, "share_of_its_oxygens_on_Hf": 0.24}, "Ta": {"effective_coordination_number": 4.24, "oxygen_bond_angstrom": 1.886, "share_of_its_oxygens_on_Si": 0.44, "share_of_its_oxygens_on_Hf": 0.22}}, "Si_O_Si_bridges": 41, "oxygens_on_one_Si": 14, "O_O_bonds": 0}, "structure_from_the_learned_potentials": {"cell_angstrom": [10.5, 10.5, 31.0], "elements": "O Si O O O O Si O O O Si O O O Si O O Si O Si O Si O O O Si O Si Si O Si Si O O O O Si O O O O O Si O O O O O Si Si Si Si O O O O O O O O Si O O Si Si Si O O Si O Si O O Hf O Hf Hf Hf Hf O Hf O Hf Hf O O Hf O Hf O Hf O Hf O O Hf O O O Hf O Hf O O O O O O O O O O Hf O O O O O O O O O O O Hf Hf Hf O Hf O O Hf O O O O Hf O Hf O Hf O O O Mo O O O O Mo O O O Mo O O O O Ta Mo O O O O Ta O O O Mo O O O O Mo O", "tags": "0101000010011010010001010111010000100011110111101101010110111110100100111122112212211212121122221111122122211221212221111222122111121211122221211111111111111111111111111111111", "positions_angstrom": [[2.121, 7.28, 5.444], [6.737, 8.689, 10.103], [10.264, 1.556, 8.179], [7.869, 4.832, 15.267], [2.691, 8.242, 7.933], [8.355, 8.876, 6.998], [4.831, 10.38, 6.327], [0.05, 10.174, 6.218], [5.994, 9.776, 11.068], [6.27, 8.581, 8.566], [0.687, 0.964, 6.955], [2.105, 7.671, 12.333], [1.57, 2.834, 10.034], [10.127, 7.461, 5.815], [1.106, 8.938, 12.422], [0.096, 8.623, 8.231], [5.405, 4.219, 6.594], [5.417, 5.978, 10.362], [1.073, 3.748, 7.784], [0.381, 2.865, 8.938], [3.674, 9.359, 5.749], [9.356, 2.661, 11.318], [3.021, 3.514, 5.92], [8.264, 9.235, 10.072], [0.8, 4.905, 5.46], [2.31, 1.812, 18.113], [1.052, 5.569, 18.164], [8.316, 3.45, 16.023], [0.868, 6.426, 6.027], [5.873, 4.645, 11.158], [1.425, 3.586, 6.208], [3.498, 0.993, 8.55], [4.831, 1.484, 5.853], [4.603, 10.494, 7.92], [9.256, 1.017, 11.241], [6.742, 6.724, 6.836], [9.913, 8.779, 6.768], [4.023, 2.496, 8.152], [3.281, 0.727, 10.156], [1.965, 5.002, 11.662], [4.166, 0.398, 12.668], [8.545, 9.371, 12.639], [6.857, 8.356, 7.08], [3.951, 6.492, 10.789], [0.258, 8.745, 13.794], [9.588, 3.312, 9.828], [6.482, 7.174, 10.664], [1.055, 6.288, 7.646], [2.41, 6.513, 11.229], [9.166, 8.955, 14.072], [1.317, 7.613, 8.536], [9.18, 9.875, 11.233], [0.813, 2.128, 5.805], [0.106, 9.115, 11.146], [2.126, 0.716, 7.698], [2.694, 2.426, 12.203], [5.782, 1.573, 16.373], [6.137, 9.443, 6.084], [8.091, 3.422, 11.965], [1.487, 7.033, 10.009], [2.905, 0.886, 11.743], [0.15, 3.108, 12.206], [4.18, 6.311, 18.148], [5.452, 5.758, 7.207], [6.507, 3.269, 11.652], [3.242, 7.932, 6.416], [4.287, 6.706, 6.6], [6.433, 1.876, 10.745], [4.372, 2.923, 6.609], [5.309, 5.519, 8.814], [1.603, 3.433, 11.556], [5.714, 2.585, 12.899], [4.298, 1.992, 21.262], [7.798, 5.802, 20.001], [2.603, 3.38, 23.535], [4.354, 4.794, 24.021], [4.429, 5.86, 20.215], [9.56, 3.169, 21.406], [4.353, 10.041, 24.034], [6.108, 5.906, 23.741], [6.16, 8.405, 21.419], [9.602, 3.376, 23.539], [0.853, 4.792, 24.021], [2.593, 8.529, 21.45], [0.839, 4.505, 21.9], [2.603, 0.654, 23.738], [9.656, 8.457, 21.431], [4.352, 8.667, 25.506], [0.726, 0.641, 20.123], [7.85, 3.419, 25.494], [4.454, 0.378, 20.003], [7.741, 1.962, 21.557], [9.604, 2.125, 25.123], [2.603, 8.628, 23.551], [4.35, 3.422, 25.492], [0.854, 10.04, 24.034], [0.813, 1.998, 21.714], [7.791, 4.512, 21.838], [2.586, 10.112, 20.167], [0.91, 5.774, 20.274], [4.158, 9.129, 18.306], [7.855, 4.792, 24.024], [0.853, 6.226, 25.552], [6.203, 9.846, 19.963], [4.354, 0.983, 25.551], [6.101, 3.382, 23.537], [6.101, 8.629, 23.551], [6.171, 1.864, 19.501], [4.309, 7.278, 21.638], [0.854, 0.982, 25.553], [0.856, 3.42, 25.492], [2.021, 2.336, 19.639], [2.604, 7.373, 25.13], [6.458, 9.578, 15.99], [7.859, 6.226, 25.555], [9.603, 0.649, 23.743], [6.106, 0.654, 23.741], [8.003, 6.195, 17.877], [8.019, 7.224, 21.46], [9.61, 4.685, 20.026], [9.866, 7.178, 19.539], [9.605, 5.904, 23.737], [9.602, 8.625, 23.55], [4.354, 6.227, 25.55], [6.088, 3.184, 21.411], [7.852, 10.039, 24.036], [6.104, 2.13, 25.122], [5.864, 6.643, 15.821], [2.558, 3.186, 21.428], [7.905, 9.766, 21.861], [9.599, 9.806, 19.906], [2.604, 2.13, 25.12], [3.891, 1.36, 18.228], [2.602, 5.906, 23.736], [4.436, 4.497, 21.902], [0.801, 9.779, 21.889], [7.948, 0.54, 20.086], [7.854, 0.981, 25.556], [9.605, 7.372, 25.13], [0.854, 8.667, 25.506], [6.105, 7.375, 25.132], [0.856, 7.259, 21.656], [7.849, 8.666, 25.508], [3.349, 7.592, 16.082], [4.157, 5.842, 15.14], [9.542, 1.851, 19.834], [2.01, 3.034, 17.07], [9.908, 3.605, 16.286], [8.366, 7.667, 14.639], [7.553, 0.355, 16.092], [4.575, 3.804, 17.74], [6.121, 7.053, 19.905], [8.947, 8.499, 17.182], [5.883, 0.759, 12.263], [7.998, 2.094, 15.258], [1.229, 8.26, 17.623], [6.117, 4.543, 19.892], [2.674, 4.758, 20.145], [1.02, 4.566, 16.611], [10.159, 7.414, 17.681], [7.392, 3.444, 17.405], [7.925, 0.539, 17.803], [4.202, 6.246, 13.511], [4.781, 4.277, 15.182], [7.682, 6.528, 16.026], [10.117, 6.282, 16.247], [6.773, 0.318, 13.621], [9.016, 10.158, 15.165], [5.755, 2.612, 17.788], [1.216, 0.651, 18.081], [1.81, 10.398, 12.362], [2.518, 7.309, 19.736], [4.432, 9.759, 21.858], [3.21, 7.777, 17.843], [2.249, 5.274, 15.423]]}, "structure_after_r2SCAN": {"cell_angstrom": [10.5, 10.5, 31.0], "elements": "O Si O O O O Si O O O Si O O O Si O O Si O Si O Si O O O Si O Si Si O Si Si O O O O Si O O O O O Si O O O O O Si Si Si Si O O O O O O O O Si O O Si Si Si O O Si O Si O O Hf O Hf Hf Hf Hf O Hf O Hf Hf O O Hf O Hf O Hf O Hf O O Hf O O O Hf O Hf O O O O O O O O O O Hf O O O O O O O O O O O Hf Hf Hf O Hf O O Hf O O O O Hf O Hf O Hf O O O Mo O O O O Mo O O O Mo O O O O Ta Mo O O O O Ta O O O Mo O O O O Mo O", "tags": "0101000010011010010001010111010000100011110111101101010110111110100100111122112212211212121122221111122122211221212221111222122111121211122221211111111111111111111111111111111", "positions_angstrom": [[2.121, 7.28, 5.444], [6.76, 8.684, 10.103], [10.264, 1.556, 8.179], [8.272, 4.978, 15.462], [2.691, 8.242, 7.933], [8.355, 8.876, 6.998], [4.831, 10.38, 6.327], [0.05, 10.174, 6.218], [6.031, 9.784, 11.055], [6.27, 8.581, 8.566], [0.687, 0.964, 6.955], [2.165, 7.654, 12.317], [1.58, 2.818, 10.024], [10.127, 7.461, 5.815], [1.185, 8.937, 12.397], [0.096, 8.623, 8.231], [5.405, 4.219, 6.594], [5.451, 5.964, 10.363], [1.073, 3.748, 7.784], [0.381, 2.865, 8.938], [3.674, 9.359, 5.749], [9.389, 2.634, 11.325], [3.021, 3.514, 5.92], [8.301, 9.189, 10.114], [0.8, 4.905, 5.46], [2.86, 2.24, 18.274], [1.515, 5.901, 18.274], [8.856, 3.621, 16.171], [0.868, 6.426, 6.027], [5.957, 4.645, 11.14], [1.425, 3.586, 6.208], [3.498, 0.993, 8.55], [4.831, 1.484, 5.853], [4.603, 10.494, 7.92], [9.308, 0.991, 11.215], [6.742, 6.724, 6.836], [9.913, 8.779, 6.768], [4.023, 2.496, 8.152], [3.337, 0.738, 10.158], [1.957, 4.989, 11.66], [4.209, 0.4, 12.695], [8.657, 9.39, 12.701], [6.857, 8.356, 7.08], [3.986, 6.42, 10.853], [0.406, 8.784, 13.806], [9.602, 3.313, 9.842], [6.496, 7.173, 10.655], [1.055, 6.288, 7.646], [2.432, 6.488, 11.219], [9.341, 9.058, 14.127], [1.317, 7.613, 8.536], [9.23, 9.852, 11.254], [0.813, 2.128, 5.805], [0.149, 9.077, 11.145], [2.126, 0.716, 7.698], [2.744, 2.436, 12.19], [6.327, 1.91, 16.556], [6.137, 9.443, 6.084], [8.138, 3.386, 11.995], [1.525, 7.016, 9.996], [2.973, 0.895, 11.747], [0.188, 3.069, 12.21], [4.606, 6.76, 18.443], [5.452, 5.758, 7.207], [6.558, 3.26, 11.645], [3.242, 7.932, 6.416], [4.287, 6.706, 6.6], [6.474, 1.882, 10.731], [4.372, 2.923, 6.609], [5.309, 5.519, 8.814], [1.627, 3.412, 11.548], [5.739, 2.598, 12.875], [4.833, 2.309, 21.396], [8.404, 6.074, 20.201], [3.161, 3.658, 23.68], [4.912, 5.073, 24.166], [5.096, 6.08, 20.347], [10.136, 3.446, 21.558], [4.911, 10.32, 24.179], [6.666, 6.185, 23.885], [6.71, 8.691, 21.561], [10.16, 3.655, 23.684], [1.411, 5.07, 24.166], [3.104, 8.866, 21.585], [1.402, 4.805, 22.035], [3.161, 0.933, 23.883], [10.205, 8.749, 21.583], [4.91, 8.946, 25.651], [1.276, 0.966, 20.249], [8.407, 3.697, 25.638], [5.027, 0.681, 20.143], [8.31, 2.236, 21.727], [10.162, 2.404, 25.268], [3.16, 8.907, 23.696], [4.908, 3.701, 25.636], [1.412, 10.318, 24.179], [1.382, 2.29, 21.864], [8.342, 4.795, 21.977], [3.143, 10.534, 20.402], [1.442, 6.115, 20.408], [4.585, 9.552, 18.494], [8.413, 5.07, 24.169], [1.411, 6.505, 25.696], [6.762, 10.109, 20.1], [4.912, 1.262, 25.696], [6.658, 3.66, 23.682], [6.659, 8.908, 23.696], [6.739, 2.135, 19.669], [4.797, 7.586, 21.638], [1.412, 1.26, 25.698], [1.414, 3.699, 25.636], [2.487, 2.777, 19.774], [3.162, 7.652, 25.275], [6.769, 9.904, 16.164], [8.417, 6.504, 25.699], [10.161, 0.927, 23.888], [6.663, 0.933, 23.885], [8.497, 6.356, 18.058], [8.581, 7.508, 21.657], [10.187, 4.962, 20.184], [10.328, 7.461, 19.676], [10.163, 6.183, 23.881], [10.16, 8.904, 23.694], [4.911, 6.506, 25.695], [6.655, 3.426, 21.567], [8.41, 10.318, 24.181], [6.662, 2.408, 25.266], [6.245, 6.794, 16.106], [3.106, 3.534, 21.565], [8.452, 10.052, 21.999], [10.164, 10.106, 20.046], [3.162, 2.409, 25.265], [4.461, 1.865, 18.45], [3.16, 6.185, 23.88], [5.017, 4.784, 22.043], [1.336, 10.076, 22.03], [8.503, 0.818, 20.236], [8.412, 1.259, 25.701], [10.163, 7.651, 25.275], [1.412, 8.946, 25.651], [6.663, 7.654, 25.277], [1.374, 7.537, 21.853], [8.407, 8.945, 25.652], [3.767, 7.944, 16.31], [4.568, 6.256, 15.194], [10.079, 2.153, 19.975], [2.564, 3.44, 17.216], [10.454, 3.822, 16.329], [8.595, 7.792, 14.785], [7.978, 0.573, 16.263], [5.296, 4.272, 17.662], [6.736, 7.306, 20.073], [9.277, 8.668, 17.281], [5.927, 0.761, 12.254], [8.495, 2.268, 15.401], [1.574, 8.572, 17.638], [6.703, 4.76, 20.004], [3.242, 5.182, 20.304], [1.485, 4.909, 16.703], [10.568, 7.665, 17.787], [8.053, 3.578, 17.623], [8.455, 0.706, 17.948], [4.624, 7.007, 13.698], [5.098, 4.692, 14.878], [8.078, 6.667, 16.234], [10.509, 6.501, 16.361], [6.894, 0.375, 13.566], [9.286, 10.301, 15.178], [6.31, 2.958, 17.956], [1.853, 0.998, 18.236], [1.86, 10.4, 12.296], [2.721, 7.848, 19.794], [5.007, 10.048, 21.997], [3.62, 8.187, 18.054], [2.675, 5.66, 15.509]]}, "run_times": ["melt and quench of 2 cells with the learned potential PET-MAD, 64 runs (175 atoms): 2,414 to 6,155 s each on 4 vCPUs (AMD EPYC, Intel Xeon).", "r²SCAN relaxation, 128 runs (175 atoms): 132 to 1,248 s each on 16 vCPUs (AMD EPYC, Intel Xeon).", "HSE06 single point, 4 runs (175 atoms): 655 to 1,782 s each on 16 vCPUs (AMD EPYC, Intel Xeon)."]}